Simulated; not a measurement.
{"material": "Pm-3m LaCd(110) on P6/mmm NbAu₂(11-20)", "family": "joints between two conductors", "design": {"substrate": "NbAu2", "film": "LaCd", "fit": 1}, "method": "One abrupt interface between two stoichiometric slabs in vacuum, at 0 K, with the film strained to the substrate. Indices are on the axes of each space group's standard setting. Each crystal was relaxed beforehand in r²SCAN+rVV10 in VASP. The learned potential PET-MAD ranked its faces and endings, and with D3 chose the arrangement, and but for magnetic metals and some other magnets set the film's thinning and inner displacements and each slab's far face, which DFT holds as they are. r²SCAN+rVV10 in our DFT code (PAW, 480 eV, dipole correction) relaxed up to 6 Å on each side of the interface, and the same atoms of each slab alone, for up to three pairs of endings. The values are those of the pair with the highest work of separation less the cost of its two cuts, which is the potential's less what the bare slabs gain in DFT.", "check_against_measurements": {"summary": "The works were compared with published values for 30 pairs. The 6 pairs of solid elements, whose values rest on estimated surface energies, were 0.27 J/m² off (root mean square), but the 24 of a metal on a carbide, nitride or boride, mostly measured as liquid drops and then raised by 28% (the median by which the solid metals' calculated surface energies exceed their liquids' measured surface tensions), were 1.3 J/m² too high on average, and their differences hardly beat predicting none (1.15 against 1.26 J/m²). The work functions of 41 faces, nearly all of elements, were 0.31 eV off, and 0.11 eV too low on average. Works between other compounds, and the distance, are unchecked. About a fifth of the library was added after this comparison: most of its magnets, ordered alloys and semimetals, every crystal of over 24 atoms, and those with Pr, Nd or a noble gas.", "properties": {"work of separation": {"bar": "missed, with an error in a change of 1.18 J/m², against a bar of 0.45 and 1.44 for predicting no change", "least_change_taken_as_resolved": "1.45 J/m²"}, "contact potential": {"bar": "missed, with an error in a change of 0.41 eV, against a bar of 0.30 and 0.82 for predicting no change", "least_change_taken_as_resolved": "0.45 eV"}}}, "warnings": ["Nothing tests how far the two crystals would react in time, or whether this interface could be grown. Other faces, endings or oxygen contents can give very different values."], "substrate": {"formula": "NbAu2", "space_group": "P6/mmm", "lattice_lengths_A": [4.65, 4.65, 2.733], "face": "(11-20)", "cells_in_the_ending": 1, "outer_planes_before_relaxing": "NbAu₂, NbAu₂ at 2.3 Å", "on_the_relaxed_bare_face": "each element's outermost atom lies at a depth of 0.0 Å for Au and 0.3 Å for Nb", "bare_work_function_eV": 5.15}, "film": {"formula": "LaCd", "space_group": "Pm-3m", "lattice_lengths_A": [3.905, 3.905, 3.905], "face": "(110)", "cells_in_the_ending": 1, "outer_planes_before_relaxing": "LaCd, LaCd at 2.8 Å", "on_the_relaxed_bare_face": "each element's outermost atom lies at a depth of 0.0 Å for La and 0.0 Å for Cd", "note": "The lattice lengths are the unstrained crystal's, and the bare levels the strained film's.", "bare_work_function_eV": 3.31}, "fit": "2 cells of LaCd(110) on 2 of NbAu₂(11-20), with [1-10] along [0001], in 44.0 Å² and 50 atoms; the film is strained by +3.1% and −1.0% in the plane and −1.6% along its normal", "values": {"work_of_separation_J_per_m2": 3.02, "shortest_distance_across_A": 2.83, "contact_potential_eV": -1.84}, "standard_errors": {}, "definitions": {"work_of_separation_J_per_m2": "The energy to part the interface into two relaxed slabs, with the film still strained.", "shortest_distance_across_A": "The shortest distance between an atom of the substrate and one of the film.", "contact_potential_eV": "The film's work function less the substrate's, on the bare faces that join."}, "search": ["the learned potential PET-MAD, with D3's dispersion, relaxed 32 placings, and has a work of separation of 2.93 J/m² for this one", "NbAu₂ ends, before relaxing and in one cell of its face, in NbAu₂, NbAu₂ at 2.3 Å", "LaCd ends, before relaxing and in one cell of its face, in LaCd, LaCd at 2.8 Å"], "other_endings": [], "bonding": "shortest distance across 2.83 Å (La–Nb, the film's atom first); contacts within 1.17 times their covalent radii and 0.7 Å of both atoms' shortest: La–Nb 2.3 per nm² at 2.83 Å, Cd–Au 9.1 per nm² at 2.87 Å, La–Au 9.1 per nm² at 3.07 Å, Cd–Nb 4.5 per nm² at 3.16–3.17 Å", "structure": {"cell_A": [[5.467, 0.0, 0.0], [0.0, 8.055, 0.0], [0.0, 0.0, 35.84]], "symbols": "Nb Au Au Nb Au Au Nb Au Au Nb Au Au Nb Au Au Nb Au Au Nb Au Au Nb Au Au Nb Au Au Nb Au Au La Cd La Cd La Cd La Cd La Cd La Cd La Cd La Cd La Cd La Cd", "substrate_atoms": 30, "positions_from_the_learned_potential_A": [[0.0, 0.0, 6.85], [1.37, 5.47, 6.52], [1.37, 2.59, 6.52], [5.46, 4.03, 8.88], [1.37, 1.36, 8.99], [1.36, 6.7, 8.99], [0.0, 8.05, 11.29], [1.37, 5.37, 11.29], [1.37, 2.68, 11.29], [5.46, 4.03, 13.72], [1.37, 1.37, 13.59], [1.37, 6.68, 13.59], [5.46, 8.05, 15.61], [1.36, 5.47, 16.07], [1.36, 2.57, 16.08], [2.74, 0.0, 6.85], [4.1, 5.47, 6.52], [4.1, 2.59, 6.52], [2.73, 4.03, 8.88], [4.1, 1.36, 8.99], [4.1, 6.7, 8.99], [2.73, 8.05, 11.29], [4.1, 5.37, 11.29], [4.1, 2.68, 11.29], [2.73, 4.03, 13.71], [4.09, 1.37, 13.59], [4.09, 6.68, 13.59], [2.73, 0.0, 15.86], [4.1, 5.48, 16.08], [4.1, 2.58, 16.08], [0.04, 0.02, 29.32], [2.77, 2.04, 29.15], [2.76, 0.02, 26.53], [0.03, 2.04, 26.72], [0.03, 0.02, 23.89], [2.76, 2.04, 23.89], [2.75, 0.01, 21.25], [0.01, 2.05, 21.14], [5.46, 0.02, 18.45], [2.73, 1.88, 18.56], [0.04, 4.05, 29.32], [2.77, 6.06, 29.15], [2.76, 4.05, 26.53], [0.03, 6.07, 26.72], [0.03, 4.05, 23.89], [2.76, 6.06, 23.89], [2.74, 4.05, 21.21], [0.01, 6.04, 21.13], [5.46, 4.04, 18.39], [2.73, 6.22, 18.54]], "relaxed_positions_A": [[0.0, 0.0, 6.85], [1.37, 5.47, 6.52], [1.37, 2.59, 6.52], [5.46, 4.03, 8.88], [1.37, 1.36, 8.99], [1.36, 6.7, 8.99], [0.0, 8.05, 11.29], [1.37, 5.37, 11.29], [1.37, 2.68, 11.29], [5.47, 4.03, 13.69], [1.37, 1.37, 13.6], [1.37, 6.69, 13.59], [5.47, 8.06, 15.67], [1.37, 5.45, 16.04], [1.37, 2.61, 16.04], [2.74, 0.0, 6.85], [4.1, 5.47, 6.52], [4.1, 2.59, 6.52], [2.73, 4.03, 8.88], [4.1, 1.36, 8.99], [4.1, 6.7, 8.99], [2.73, 8.05, 11.29], [4.1, 5.37, 11.29], [4.1, 2.68, 11.29], [2.73, 4.03, 13.68], [4.09, 1.37, 13.6], [4.09, 6.69, 13.59], [2.73, 0.0, 15.84], [4.1, 5.45, 16.04], [4.1, 2.61, 16.04], [0.02, 0.01, 29.38], [2.75, 2.02, 29.21], [2.74, 0.0, 26.59], [0.01, 2.02, 26.78], [0.01, 0.01, 23.95], [2.74, 2.02, 23.95], [2.74, 0.01, 21.23], [0.01, 2.07, 21.24], [5.47, 0.0, 18.5], [2.73, 1.81, 18.44], [0.02, 4.04, 29.38], [2.75, 6.05, 29.21], [2.74, 4.03, 26.59], [0.01, 6.05, 26.78], [0.01, 4.03, 23.95], [2.74, 6.05, 23.95], [2.74, 4.03, 21.18], [0.01, 6.0, 21.24], [5.47, 4.03, 18.39], [2.73, 6.25, 18.44]], "largest_force_eV_per_A": 0.014}, "run_times": ["structure search with the learned potential PET-MAD and D3 (50 atoms): 128 s on 16 vCPUs (AMD EPYC).", "r²SCAN+rVV10 relaxation of a slab in our DFT code, 2 runs (30 to 50 atoms): 47 to 136 s each on 16 vCPUs (AMD EPYC, Intel Xeon).", "r²SCAN+rVV10 single point of a slab in our DFT code, 2 runs (30 to 50 atoms): 42 to 135 s each on 16 vCPUs (AMD EPYC).", "r²SCAN+rVV10 relaxation of a slab in our DFT code (20 atoms): 128 s on 16 vCPUs (AMD EPYC).", "r²SCAN+rVV10 single point of a slab in our DFT code (20 atoms): 56 s on 16 vCPUs (AMD EPYC)."]}